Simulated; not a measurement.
{"formula": "CuNb(PO4)2", "space_group": "P2_1/m", "property": "relaxed structure and formation energy", "method": {"name": "r²SCAN", "program": "dft", "known_error": "On oxides and halides in our tests, it missed measured formation enthalpies by 0.07 eV per atom and volumes by 1% on average. Its competing phases and elements may have used any of our builds. Put on one zero, their energies agreed within 0.13 meV per atom in nine of ten, but about one magnetic run in fifty ended in another state."}, "notes": ["A learned potential took the relaxation's first steps, and DFT finished it. No distortion of lower symmetry was looked for, except any that an order of spins or orbitals brings, so the crystal may be unstable against one.", "The hull is built from a list of measured and predicted phases of these elements, in the same method. Most of those were relaxed by a learned potential and then loosely by DFT, which in a few left the potential's cell as it was.", "In our tests the cohesive energies of 22 transition metals missed by 0.4 eV per atom on average, and a compound carries its elements' errors in proportion.", "A label such as P1 counts that element's sites, in the structure's order.", "The formation energy is relative to fcc Cu, bcc Nb, black P (measured enthalpies usually start from red P or else from white P, which lies higher) and O₂ molecules.", "Our list of phases has no other structure of this formula, so none was compared.", "r²SCAN binds monovalent Cu in oxides too weakly against divalent Cu and the metal, by about 0.1 eV for each Cu atom in our test against measurement. So it makes Cu₂O unstable against CuO and Cu, though the real one is stable.", "r²SCAN puts Cu's and Ag's filled d levels too high, so such a compound's gap is typically 0.8 to 1.5 eV too narrow, and can close."], "caution": "Some of these results are doubtful; see the notes after them.", "values": {"formation_energy_eV_per_atom": -2.23, "energy_above_hull_meV_per_atom": 81, "cohesive_energy_eV_per_atom": 5.55, "band_gap_eV": 0.48, "gap_is_direct": false, "least_direct_gap_eV": 0.59, "density_g_per_cm3": 3.84, "volume_Å3_per_atom": 12.5, "magnetic_order": "none", "dimensions_of_bonding": 3, "is_polar": false, "nearest_neighbours_Å": {"P–O": 1.48, "Cu–O": 1.9, "Nb–O": 1.95}, "neighbours": {"Cu": "6 O (2 at 1.90, 2 at 2.26 and 2 at 2.68 Å, the nearest two 171° apart)", "Nb": "6 O at 1.95 to 2.05 Å", "P1 and P2": "4 O at 1.48 to 1.57 Å", "O1 and O3": "1 P at 1.55 to 1.56 Å and 1 Nb at 1.95 to 1.98 Å (P–O–Nb 131 to 167°)", "O2 and O4": "1 P at 1.48 to 1.50 Å and 1 Cu at 1.90 Å (P–O–Cu 125 to 144°)", "O5": "1 P at 1.56 Å, 1 Nb at 2.00 Å (P–O–Nb 134°) and 1 Cu at 2.68 Å", "O6": "1 P at 1.57 Å, 1 Nb at 2.05 Å and 1 Cu at 2.26 Å"}, "shortest_distances_of_other_pairs_Å": {"Cu–Nb": 3.92}, "lowest_mixture_of_other_formulas": [{"formula": "NbO(PO4)", "space_group": "P2_1/c", "share_of_atoms": 0.583, "formation_energy_eV_per_atom": -2.694, "structure_is_from": "the Materials Project"}, {"formula": "CuP2O6", "space_group": "C2/c", "share_of_atoms": 0.375, "formation_energy_eV_per_atom": -1.973, "structure_is_from": "the Materials Project"}, {"formula": "Cu", "share_of_atoms": 0.042}], "energy_above_that_mixture_meV_per_atom": 81}, "structure": {"cell": {"a": 5.084, "b": 6.066, "c": 9.728, "beta": 91.79}, "sites": [["Cu", "2e", 0.0981, 0.25, 0.215], ["Nb", "2e", 0.4228, 0.25, 0.7249], ["P", "2e", 0.5772, 0.25, 0.4063], ["P", "2e", 0.8458, 0.25, 0.9072], ["O", "2e", 0.1212, 0.25, 0.8439], ["O", "2e", 0.2838, 0.25, 0.3878], ["O", "2e", 0.649, 0.25, 0.563], ["O", "2e", 0.8623, 0.25, 0.0594], ["O", "4f", 0.2909, 0.5432, 0.6572], ["O", "4f", 0.3223, 0.5582, 0.1593]], "relaxed_in": "r²SCAN", "before_relaxation": {"source": "a calculated one from the Alexandria database", "space_group": "P2_1/m", "cell": {"a": 5.18, "b": 6.202, "c": 9.9, "beta": 91.82}, "sites": [["Cu", "2e", 0.0954, 0.25, 0.2113], ["Nb", "2e", 0.4331, 0.25, 0.7234], ["P", "2e", 0.5659, 0.25, 0.4011], ["P", "2e", 0.8582, 0.25, 0.9027], ["O", "2e", 0.1311, 0.25, 0.841], ["O", "2e", 0.2752, 0.25, 0.3835], ["O", "2e", 0.6386, 0.25, 0.5568], ["O", "2e", 0.8723, 0.25, 0.0534], ["O", "4f", 0.3024, 0.546, 0.6608], ["O", "4f", 0.3094, 0.5607, 0.1629]]}}, "notes_on_the_results": {"notes": ["With a gap as narrow as this crystal's, r²SCAN can put the wrong valley lowest, as it does in Ge.", "Through its 6 O, Cu shares an edge with 1 P, and corners with 4 Nb and 4 P. Through its 6 O, Nb shares an edge with 1 P, and corners with 4 Cu and 4 P. Through its 4 O, P1 shares an edge with 1 Cu, and corners with 1 Cu and 3 Nb. Through its 4 O, P2 shares an edge with 1 Nb, and corners with 3 Cu and 1 Nb.", "No moments survive from a start with parallel spins.", "The band gap is indirect, from a point near k = (0.02, 0.47, 0.46) to the zone-boundary point k = (0.5, 0, −0.5). The least direct gap lies at a point near k = (0, 0.44, 0.5). Here k is in the reciprocal axes of the conventional cell."]}, "run_times": {"relaxation_and_ground_state": ["The learned potential PET-MAD, first guess at the structure, which DFT may not use (24 atoms): 20 s on 4 vCPUs (AMD EPYC).", "r²SCAN single point, 3 runs (24 atoms): from 11 s (120 k-points) to 12 s (128 k-points) on 16 vCPUs (AMD EPYC), summing to 35 s.", "r²SCAN relaxation (24 atoms, 72 k-points, 8 steps): 16 s on 16 vCPUs (AMD EPYC).", "r²SCAN single point with band energies, 3 runs (24 atoms, 72 k-points): from 6 s (bands at 15 k-points) to 19 s (bands at 121 k-points) on 16 vCPUs (AMD EPYC), summing to 33 s.", "Together these used 24 vCPU-minutes."]}}